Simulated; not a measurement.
{"material": "amorphous SiO₂/largely crystalline HfO₂ with an oxide layer of 75% Sc and 25% Ge", "family": "dipole layers between amorphous silica and largely crystalline hafnia", "design": {"dopant": "Ge", "codopant": "Sc", "share": 75}, "added_cations_1e14_per_cm2": {"Ge": 1.81, "Sc": 5.44}, "method": "Learned potentials made this structure. NEP89 quenched the two films, and PET-MAD relaxed them, and then, with every mass set to 25 u, melted the middle of the stack at 5000 K, held it at 3200 K for 4.5 ps, cooled it to 1400 K in 9 ps and then to 100 K, and relaxed it. r²SCAN at 500 eV (PAW, Γ point, dipole correction) then relaxed it for up to 12 steps, towards 0.12 eV/Å. Atoms tagged 0 stayed where the potentials put them, and those tagged 2 moved as one body. The undoped stacks' and crystalline oxides' values were calculated beforehand in the DFT code, with the same PAW files. A threshold shift is the vacuum step of a blank, which is the same stack with a layer of HfO₂, less this stack's.", "check_against_measurements": "This method missed its check: for six elements, differences between mean shifts were 0.32 V off, where 0.25 was allowed and predicting no change gives 0.44. That supports a large change's direction, and not its size. The other quantities are unchecked. No measured shift was compared for Ge. Measured with Sc alone, in other stacks: −0.05 V for a whole film of its oxide, with fixed charge taken out (Adachi et al., ECS Transactions 11(4), 157, 2007).", "limits": "There is no silicon channel, gate metal or fixed charge, and the layer was put at the interface by hand. The potentials have no explicit long-range electrostatics. PET-MAD's energies favour large dipoles more than r²SCAN's do, so it probably exaggerates differences between layers. The slab's free faces can set its gap. The melt's height is fixed by an assumed volume for each oxide, which the added thickness mostly repeats.", "note": "This is one small glass. Its step scatters from glass to glass by 0.6 to 1.2 V, depending on the layer, so only the mean of many is a prediction. A state's shares are as the DFT code divides it among the atoms, and another division would give other shares.", "zero_of_the_shifts": "The blank only adds HfO₂ to HfO₂, which should shift nothing, yet its vacuum step lies 0.26 ± 0.05 V from that of the stack with no layer, for an unknown cause. So the zero of these shifts is unsure by about that much, and those from the blank were mostly more negative than the measured ones. This layer's mean shift is negative from the blank and positive from the stack with no layer, so the calculation doesn't show which way it moves a threshold.", "threshold_shift_of_all_cells_V": {"mean": -0.05, "standard_error": 0.074, "cells": 128, "mean_from_the_stack_with_no_layer": 0.215}, "r2SCAN": {"vacuum_step_hafnia_less_silica_eV": 0.445, "slab_gap_eV": 2.913, "highest_filled_state_shares": {"O": 0.93, "Si": 0.01, "Hf": 0.03, "Sc": 0.04, "Ge": 0.0}, "lowest_empty_state_shares": {"O": 0.52, "Si": 0.48, "Hf": 0.0, "Sc": 0.0, "Ge": 0.0}, "threshold_shift_V": -2.122, "largest_force_left_eV_per_angstrom": 0.098, "dopants": {"Ge": {"effective_coordination_number": 3.95, "oxygen_bond_angstrom": 1.762, "share_of_its_oxygens_on_Si": 0.38, "share_of_its_oxygens_on_Hf": 0.38}, "Sc": {"effective_coordination_number": 5.11, "oxygen_bond_angstrom": 2.091, "share_of_its_oxygens_on_Si": 0.25, "share_of_its_oxygens_on_Hf": 0.67}}, "Si_O_Si_bridges": 43, "oxygens_on_one_Si": 9, "O_O_bonds": 0}, "structure_from_the_learned_potentials": {"cell_angstrom": [10.5, 10.5, 29.0], "elements": "O O O O Si O O Si Si Si O O Si O O O O Si Si O O O O O Si Si O Si O O O O O Si Si Si O Si Si Si Si O O O O O O Si O O O O O O O O O O Si Si Si O O Si O O Si O O O Si O O O Hf O O Hf O O O Hf O O Hf O Hf Hf O O O O Hf Hf Hf O O O Hf Hf O O O O O O O Hf Hf Hf Hf O O Hf Hf O O O O Hf O O Hf Hf O Hf O Hf O O O Hf O O O O O O Hf O O O O O Sc O Sc O Sc O Sc O O Sc O O Sc O Ge O O O Ge O O", "tags": "010010111110011101101110100110101000000001110010011010100001000001101110212112121222212221121112211222222211111112221111121121121212121222221211111111111111111111111", "positions_angstrom": [[6.782, 2.084, 7.492], [0.588, 5.922, 14.159], [2.41, 1.189, 8.289], [6.141, 0.869, 5.252], [1.302, 9.444, 13.173], [6.708, 7.78, 6.521], [7.227, 6.776, 10.493], [2.46, 3.367, 10.821], [0.229, 5.37, 9.677], [9.458, 10.215, 11.474], [3.035, 4.074, 12.141], [4.824, 8.987, 5.373], [7.979, 6.825, 6.939], [4.902, 4.1, 13.935], [4.782, 6.207, 9.646], [5.347, 8.547, 10.759], [10.348, 5.186, 8.174], [2.475, 0.524, 9.78], [8.555, 7.495, 9.914], [9.706, 1.882, 7.895], [1.919, 1.856, 10.67], [0.697, 1.467, 14.915], [9.84, 6.463, 10.368], [5.014, 4.557, 7.689], [5.264, 10.211, 10.966], [10.426, 5.354, 6.559], [1.465, 5.712, 6.107], [1.923, 6.864, 14.131], [1.994, 9.483, 9.388], [2.702, 5.34, 8.385], [1.123, 4.359, 10.452], [10.083, 3.88, 6.002], [7.71, 4.64, 17.821], [9.359, 0.531, 8.729], [7.016, 2.098, 5.879], [4.957, 0.007, 5.981], [5.346, 5.989, 5.431], [6.513, 0.741, 8.349], [1.21, 9.049, 8.013], [5.143, 7.518, 6.04], [9.977, 2.309, 6.348], [8.861, 8.86, 10.691], [0.531, 9.945, 11.833], [2.887, 4.668, 16.087], [9.336, 6.486, 6.063], [7.905, 10.429, 8.368], [3.768, 0.182, 10.617], [2.366, 6.455, 7.258], [0.948, 1.643, 6.013], [8.685, 0.236, 12.754], [6.106, 0.68, 9.913], [7.331, 5.355, 7.128], [2.469, 10.484, 13.639], [8.602, 1.874, 5.539], [3.736, 3.581, 9.819], [1.222, 7.476, 7.803], [6.362, 3.542, 5.479], [3.753, 7.246, 6.904], [2.174, 0.802, 6.693], [5.629, 6.953, 10.82], [5.979, 4.816, 6.409], [10.334, 9.829, 8.288], [5.356, 10.391, 7.578], [4.13, 4.898, 9.006], [1.809, 9.721, 6.665], [5.179, 6.004, 12.072], [4.13, 5.056, 12.914], [3.577, 0.885, 5.873], [9.496, 0.851, 10.29], [1.853, 7.943, 12.901], [2.224, 0.948, 14.981], [8.545, 7.534, 8.259], [7.621, 5.6, 21.921], [9.511, 4.256, 19.523], [2.369, 6.719, 22.218], [2.358, 7.03, 20.143], [5.604, 3.688, 16.434], [9.371, 1.468, 22.219], [9.349, 9.466, 19.755], [7.619, 8.126, 21.729], [7.369, 9.761, 18.034], [4.119, 4.135, 23.318], [4.111, 2.879, 21.735], [5.87, 8.092, 23.681], [2.369, 1.47, 22.219], [4.174, 9.776, 18.087], [5.872, 6.718, 22.213], [4.119, 9.384, 23.316], [2.372, 5.285, 23.748], [0.736, 9.646, 18.048], [2.488, 10.426, 16.257], [0.616, 8.126, 21.732], [7.56, 8.49, 19.69], [2.361, 0.488, 18.344], [4.094, 3.291, 19.558], [5.873, 5.284, 23.741], [0.618, 2.876, 21.737], [7.697, 8.925, 14.447], [5.804, 0.524, 18.481], [5.871, 1.468, 22.218], [9.37, 2.84, 23.689], [2.367, 8.092, 23.687], [5.87, 0.032, 23.744], [2.371, 0.034, 23.745], [4.119, 0.353, 21.925], [7.619, 2.876, 21.733], [9.266, 9.87, 16.444], [9.389, 5.913, 18.302], [7.687, 3.144, 19.542], [0.573, 2.919, 19.635], [4.006, 8.322, 19.637], [3.49, 7.386, 17.873], [7.543, 1.892, 17.939], [0.62, 9.381, 23.316], [7.62, 9.38, 23.314], [9.371, 0.031, 23.746], [4.15, 4.973, 18.37], [0.654, 7.087, 18.081], [5.784, 6.983, 19.857], [7.37, 8.496, 16.302], [9.435, 6.942, 20.09], [7.621, 0.351, 21.927], [2.315, 5.665, 17.717], [5.981, 5.768, 18.127], [9.369, 8.089, 23.684], [0.691, 8.354, 19.675], [2.023, 4.235, 19.169], [7.622, 4.134, 23.314], [5.922, 1.746, 20.072], [9.369, 5.283, 23.743], [4.1, 1.842, 18.162], [0.621, 4.132, 23.32], [2.374, 1.814, 20.086], [5.869, 2.843, 23.686], [2.386, 9.608, 19.886], [0.621, 0.349, 21.926], [0.622, 5.598, 21.927], [2.369, 2.843, 23.691], [9.372, 6.717, 22.214], [4.111, 8.128, 21.732], [9.296, 1.729, 20.062], [4.119, 5.602, 21.926], [5.709, 9.775, 15.874], [2.158, 7.595, 15.573], [4.063, 8.626, 16.363], [0.25, 4.924, 16.958], [7.506, 3.142, 16.113], [5.989, 4.22, 19.705], [6.636, 0.011, 14.102], [3.405, 2.073, 15.058], [9.49, 0.454, 14.676], [0.243, 9.285, 14.388], [3.255, 6.075, 13.761], [0.358, 8.575, 16.333], [8.718, 4.354, 15.072], [5.765, 7.181, 16.56], [9.403, 0.347, 18.277], [5.626, 0.038, 12.455], [9.961, 5.46, 15.435], [0.625, 1.663, 18.095], [7.722, 1.476, 15.042], [9.325, 7.01, 16.14], [4.14, 3.619, 15.482], [5.803, 9.566, 19.961], [7.76, 7.193, 18.149]]}, "structure_after_r2SCAN": {"cell_angstrom": [10.5, 10.5, 29.0], "elements": "O O O O Si O O Si Si Si O O Si O O O O Si Si O O O O O Si Si O Si O O O O O Si Si Si O Si Si Si Si O O O O O O Si O O O O O O O O O O Si Si Si O O Si O O Si O O O Si O O O Hf O O Hf O O O Hf O O Hf O Hf Hf O O O O Hf Hf Hf O O O Hf Hf O O O O O O O Hf Hf Hf Hf O O Hf Hf O O O O Hf O O Hf Hf O Hf O Hf O O O Hf O O O O O O Hf O O O O O Sc O Sc O Sc O Sc O O Sc O O Sc O Ge O O O Ge O O", "tags": "010010111110011101101110100110101000000001110010011010100001000001101110212112121222212221121112211222222211111112221111121121121212121222221211111111111111111111111", "positions_angstrom": [[6.782, 2.084, 7.492], [0.693, 5.766, 14.212], [2.41, 1.189, 8.289], [6.141, 0.869, 5.252], [1.304, 9.32, 13.199], [6.708, 7.78, 6.521], [7.237, 6.728, 10.454], [2.486, 3.358, 10.83], [0.194, 5.306, 9.693], [9.494, 10.17, 11.485], [3.04, 4.145, 12.11], [4.824, 8.987, 5.373], [7.979, 6.825, 6.939], [4.918, 4.01, 13.893], [4.778, 6.208, 9.642], [5.407, 8.533, 10.741], [10.348, 5.186, 8.174], [2.505, 0.51, 9.784], [8.565, 7.47, 9.918], [9.706, 1.882, 7.895], [1.978, 1.831, 10.695], [0.709, 1.317, 14.945], [9.832, 6.425, 10.367], [5.014, 4.557, 7.689], [5.303, 10.191, 10.971], [10.426, 5.354, 6.559], [1.465, 5.712, 6.107], [1.978, 6.768, 14.172], [1.997, 9.482, 9.38], [2.702, 5.34, 8.385], [1.118, 4.288, 10.416], [10.083, 3.88, 6.002], [7.737, 4.531, 17.845], [9.359, 0.531, 8.729], [7.016, 2.098, 5.879], [4.957, 0.007, 5.981], [5.346, 5.989, 5.431], [6.513, 0.741, 8.349], [1.21, 9.049, 8.013], [5.143, 7.518, 6.04], [9.977, 2.309, 6.348], [8.867, 8.836, 10.682], [0.557, 9.846, 11.843], [2.946, 4.569, 16.084], [9.336, 6.486, 6.063], [7.905, 10.429, 8.368], [3.807, 0.131, 10.581], [2.366, 6.455, 7.258], [0.948, 1.643, 6.013], [8.719, 0.184, 12.756], [6.121, 0.686, 9.912], [7.331, 5.355, 7.128], [2.478, 10.35, 13.661], [8.602, 1.874, 5.539], [3.742, 3.566, 9.798], [1.222, 7.476, 7.803], [6.362, 3.542, 5.479], [3.753, 7.246, 6.904], [2.174, 0.802, 6.693], [5.652, 6.933, 10.813], [5.979, 4.816, 6.409], [10.334, 9.829, 8.288], [5.356, 10.391, 7.578], [4.13, 4.898, 9.006], [1.809, 9.721, 6.665], [5.227, 5.984, 12.068], [4.182, 5.042, 12.928], [3.577, 0.885, 5.873], [9.533, 0.815, 10.294], [1.851, 7.82, 12.918], [2.248, 0.833, 14.997], [8.545, 7.534, 8.259], [7.652, 5.512, 21.966], [9.552, 4.144, 19.542], [2.401, 6.631, 22.263], [2.398, 6.929, 20.184], [5.64, 3.517, 16.383], [9.403, 1.38, 22.264], [9.39, 9.358, 19.778], [7.65, 8.039, 21.774], [7.386, 9.644, 18.065], [4.151, 4.048, 23.363], [4.142, 2.791, 21.78], [5.901, 8.004, 23.726], [2.4, 1.383, 22.264], [4.228, 9.656, 18.125], [5.903, 6.63, 22.258], [4.15, 9.297, 23.361], [2.404, 5.197, 23.792], [0.798, 9.523, 18.078], [2.559, 10.36, 16.291], [0.648, 8.038, 21.776], [7.599, 8.381, 19.729], [2.406, 0.382, 18.388], [4.138, 3.174, 19.601], [5.904, 5.196, 23.786], [0.649, 2.789, 21.782], [7.785, 8.914, 14.497], [5.839, 0.418, 18.542], [5.902, 1.38, 22.262], [9.402, 2.753, 23.734], [2.398, 8.005, 23.732], [5.901, -0.056, 23.789], [2.402, -0.054, 23.79], [4.15, 0.266, 21.97], [7.65, 2.788, 21.778], [9.31, 9.726, 16.504], [9.428, 5.801, 18.336], [7.727, 3.041, 19.589], [0.613, 2.813, 19.685], [4.046, 8.219, 19.682], [3.53, 7.26, 17.918], [7.58, 1.782, 17.985], [0.651, 9.293, 23.361], [7.652, 9.293, 23.359], [9.402, -0.057, 23.791], [4.203, 4.832, 18.374], [0.694, 6.967, 18.114], [5.831, 6.891, 19.891], [7.403, 8.402, 16.335], [9.466, 6.834, 20.122], [7.652, 0.263, 21.972], [2.368, 5.53, 17.752], [6.019, 5.666, 18.186], [9.4, 8.002, 23.729], [0.742, 8.241, 19.716], [2.066, 4.123, 19.206], [7.653, 4.046, 23.359], [5.947, 1.664, 20.113], [9.4, 5.196, 23.788], [4.141, 1.733, 18.199], [0.652, 4.045, 23.365], [2.417, 1.71, 20.122], [5.9, 2.756, 23.73], [2.432, 9.508, 19.926], [0.652, 0.262, 21.971], [0.653, 5.51, 21.972], [2.4, 2.755, 23.736], [9.403, 6.629, 22.259], [4.143, 8.04, 21.776], [9.332, 1.627, 20.102], [4.15, 5.514, 21.971], [5.73, 9.647, 15.871], [2.187, 7.521, 15.603], [4.103, 8.499, 16.414], [0.311, 4.794, 16.998], [7.553, 3.021, 16.172], [6.035, 4.132, 19.741], [6.623, -0.061, 14.161], [3.413, 1.984, 14.986], [9.49, 0.293, 14.716], [0.246, 9.147, 14.408], [3.375, 6.074, 13.822], [0.388, 8.437, 16.39], [8.81, 4.184, 15.092], [5.802, 7.086, 16.601], [9.458, 0.24, 18.327], [5.652, 0.014, 12.458], [10.033, 5.309, 15.468], [0.664, 1.545, 18.149], [7.742, 1.346, 15.099], [9.377, 6.862, 16.145], [4.169, 3.506, 15.452], [5.849, 9.478, 20.02], [7.815, 7.092, 18.169]]}, "run_times": ["melt and quench of 2 cells with the learned potential PET-MAD, 64 runs (165 atoms): 1,991 to 5,880 s each on 4 vCPUs (AMD EPYC, Intel Xeon).", "r²SCAN relaxation, 128 runs (165 atoms): 129 to 1,307 s each on 16 vCPUs (AMD EPYC, Intel Xeon).", "HSE06 single point, 4 runs (165 atoms): 437 to 1,139 s each on 16 vCPUs (AMD EPYC, Intel Xeon)."]}